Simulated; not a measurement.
{"formula": "Sc6FeAg2", "space_group": "Amm2", "property": "relaxed structure and formation energy", "method": {"name": "r²SCAN", "program": "dft", "known_error": "On magnetic metals in our tests, it missed measured formation enthalpies by 0.08 eV per atom and volumes by 2% on average. Its competing phases and elements may have used any of our builds. Put on one zero, their energies agreed within 0.13 meV per atom in nine of ten, but about one magnetic run in fifty ended in another state."}, "notes": ["A learned potential took the relaxation's first steps, and DFT finished it. No distortion of lower symmetry was looked for, except any that an order of spins or orbitals brings, so the crystal may be unstable against one.", "The hull is built from a list of measured and predicted phases of these elements, in the same method. Most of those were relaxed by a learned potential and then loosely by DFT, which in a few left the potential's cell as it was.", "In our tests the cohesive energies of 22 transition metals missed by 0.4 eV per atom on average, and a compound carries its elements' errors in proportion.", "The states at the Fermi level are averaged over about 0.1 eV.", "A label such as Sc1 counts that element's sites, in the structure's order.", "The formation energy is relative to hcp Sc (ferromagnetic in r²SCAN, unlike the real metal; the moments lower that metal by about 40 meV per Sc atom), ferromagnetic bcc Fe and fcc Ag.", "Our list of phases has no other structure of this formula, so none was compared.", "r²SCAN puts the magnetic metals Cr, Fe and Co too low in energy beside many of their compounds, so one that has been made can seem unstable, most of all where that element is among its competing phases. In our tests, the formation energies of CoSb, Co₂P, Zr₂Co, HfCo₂, FeGe, FeSi and Cr₃Si lay about 0.1 to 0.2 eV per atom above measured ones, but those of Pt's alloys with Cr or Fe (CrPt₃, FePt, FePt₃ and Fe₃Pt) lay about as far below.", "r²SCAN can give a metal moments that are too large, or that the real one lacks, and can choose the wrong order."], "caution": "Some of these results are doubtful; see the notes after them.", "values": {"formation_energy_eV_per_atom": -0.079, "energy_above_hull_meV_per_atom": 78, "cohesive_energy_eV_per_atom": 3.92, "band_gap_eV": 0.0, "states_at_fermi_level_per_eV_per_atom": 0.95, "unenhanced_sommerfeld_coefficient_mJ_per_K2_per_mol_of_atoms": 2.23, "density_g_per_cm3": 4.71, "volume_Å3_per_atom": 21.19, "magnetic_order": "ferrimagnetic", "kind_of_order_is_decided_in_this_method": true, "net_moment_μB_per_formula_unit": 1.44, "dimensions_of_bonding": 3, "is_polar": true, "nearest_neighbours_Å": {"Sc–Fe": 2.62, "Sc–Ag": 2.88}, "neighbours": {"Sc1": "1 Fe at 2.88 Å, 4 Ag at 3.06 Å and 8 Sc (2 at 3.24, 4 at 3.29 and 2 at 3.63 Å)", "Sc2": "2 Fe at 2.62 Å (88° apart), 2 Ag at 3.10 Å and 10 Sc at 3.17 to 3.63 Å", "Sc3": "4 Ag (2 at 2.88 and 2 at 3.06 Å), 8 Sc at 3.22 to 3.63 Å and 1 Fe at 3.24 Å", "Sc4": "2 Fe at 2.62 Å, 2 Ag at 2.88 and 3.08 Å and 10 Sc at 3.17 to 3.63 Å", "Fe": "9 Sc (6 at 2.62, 1 at 2.88 and 2 at 3.24 Å)", "Ag": "9 Sc at 2.88 to 3.10 Å"}, "shortest_distances_of_other_pairs_Å": {"Fe–Fe": 3.63, "Ag–Ag": 3.63}, "lowest_mixture_of_other_formulas": [{"formula": "Sc2Ag", "space_group": "Fd-3m", "share_of_atoms": 0.667, "formation_energy_eV_per_atom": -0.195, "structure_is_from": "Alexandria"}, {"formula": "ScFe2", "space_group": "Fd-3m", "share_of_atoms": 0.167, "formation_energy_eV_per_atom": -0.164, "structure_is_from": "the Materials Project"}, {"formula": "Sc", "share_of_atoms": 0.167}], "energy_above_that_mixture_meV_per_atom": 78}, "structure": {"cell": {"a": 3.631, "b": 14.069, "c": 7.465}, "sites": [["Sc", "2a", 0, 0, 0], ["Sc", "2b", 0.5, 0, 0.36], ["Sc", "4d", 0, 0.1956, 0.3858], ["Sc", "4e", 0.5, 0.123, 0.715], ["Fe", "2a", 0, 0, 0.6138], ["Ag", "4e", 0.5, 0.1679, 0.0914]], "relaxed_in": "r²SCAN", "before_relaxation": {"source": "a calculated one from the Alexandria database", "space_group": "Amm2", "cell": {"a": 3.6, "b": 14.005, "c": 7.51}, "sites": [["Sc", "2a", 0, 0, 0], ["Sc", "2b", 0.5, 0, 0.3728], ["Sc", "4d", 0, 0.1973, 0.3993], ["Sc", "4e", 0.5, 0.1205, 0.7218], ["Fe", "2a", 0, 0, 0.6232], ["Ag", "4e", 0.5, 0.1668, 0.1034]]}}, "notes_on_the_results": {"notes": ["In a separate calculation of its elastic constants at 0 K, a strain lowered the structure's energy, so it came out mechanically unstable. These values are for it undistorted."]}, "run_times": {"relaxation_and_ground_state": ["The learned potential PET-OMat, first guess at the structure, which DFT may not use (9 atoms): 8 s on 4 vCPUs (Intel Xeon).", "r²SCAN single point, 5 runs (9 atoms, spin-polarised): from 1.8 min to 7.8 min (both of those: 192 k-points, light settings) on 4 vCPUs, summing to 27 min.", "r²SCAN relaxation, 4 runs (spin-polarised): from 37 s (9 atoms, 210 k-points, 7 steps) to 3.4 min (18 atoms, 120 k-points, 10 steps) on 16 vCPUs (AMD EPYC), summing to 7.1 min.", "r²SCAN single point, 6 runs: from 15 s (9 atoms, 192 k-points, light settings) to 71 s (9 atoms, 288 k-points, spin-polarised, light settings) on 4 vCPUs, summing to 4.1 min.", "r²SCAN single point, 17 runs (spin-polarised): from 17 s (9 atoms, 320 k-points, light settings) to 4.9 min (36 atoms, 176 k-points) on 16 vCPUs (AMD EPYC), summing to 20 min.", "r²SCAN single point with band energies (9 atoms, 704 k-points, bands at 211 k-points, spin-polarised): 65 s on 16 vCPUs (AMD EPYC).", "Together these used 9.8 vCPU-hours."]}}